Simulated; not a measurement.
{"step": "N• + H₂ → N–H + H", "site": "a dangling bond on N, backed by two Si", "place": "0.9 Å into the amorphous Si₂N₂O from interface 1, Si(001) under Si₂N₂O", "stack": "Si₂N₂O on Si(001)", "series": ["the step X• + H₂ → X–H + H (X is the site's own atom), at the dangling bonds in a stack of Si₂N₂O on Si(001)"], "model": "The clean cell has 244 atoms and is 11.5 × 11.5 Å in the plane. It repeats 18 Å of Si and 10 Å of amorphous Si₂N₂O, with no vacuum. In the plane the Si has r²SCAN's lattice constant (a = 5.444 Å). The film is one small, fully bonded network of about 2.9 g/cm³, which stands in for the glass. The channel's atoms with one, two and three bonds to O or N number 2, 6 and 1 at interface 1, and 2, 6 and 1 at interface 2. The cell is one of 48 networks that were annealed by switching bonds under a model of springs, with eight H atoms on chosen sorts of site. The learned potential PET-MAD relaxed the lowest, and r²SCAN chose among eight for a low energy, a clean gap, a small field in the channel and a usual density. The first choice broke bonds as it aged, and this is a later one. The cell was aged until 47 anneals and pushes with PET-MAD proposed nothing that r²SCAN put 0.01 eV lower. r²SCAN then relaxed its atoms and its period. A real interface has many local structures, and this is only one.", "method": "Plane-wave PAW DFT in our DFT code, with waves that fade out about a cutoff of 510 eV and end at 561, the one k-point (¼, ¼, ¼) and 0.01 eV of Gaussian smearing. A model of springs sketched routes for this step, with its possible partners and the sides from which they meet. PET-MAD and another learned potential followed those, and proposed 3 routes. The meta-GGA r²SCAN took a single point at each one's top, and relaxed the ends of each, with all atoms free in a fixed lattice. It ran a climbing-image nudged elastic band of five inner images on 2 of them, and the one with about the lowest top is given, with a preference for the named bonds and for low ends. That path dipped under an end, so it was run again from the dip. The screened hybrid HSE06 then relaxed that route's ends and band again. The values in the double range-separated hybrid HISS and the long-range corrected hybrid LC-ωPBE are single points on HSE06's structures. The values in r²SCAN+rVV10 and the GGA RPBE are single points on r²SCAN's structures. The periodic images of each stage's fitted dipole are removed by this study's own model of layered dielectrics. Every functional's start, top and end were solved with a search for lower electronic states. This is one step at one site of one model, and another mechanism can be lower. The energies have no vibrations, tunnelling or temperature.", "known_errors": "Against 10 measured activation energies of H₂'s reaction with dangling bonds and of the H's loss, with zero-point terms, HSE06 was 0.35 eV off on average (16% of their size). That missed our marks, but beat predicting no change between like cases. The others' mean misses were: HISS 0.36 eV (17%), r²SCAN 0.39 eV (18%). At the Si and Ge of a channel, its barriers counted from H₂ in the gas were on average 0.33 eV too low (21%), and its energies to free an H atom 0.48 eV too high (18%). Some of the measured barriers count from H₂ dissolved in the oxide, which could move that first error by 0.1 eV (6%) either way. Those are all in Si, SiGe, SiC or SiO₂, and no other material's, passivant's or step's energy was checked. In 124 cases, VASP's r²SCAN barrier on the same structures differed by 0.01 eV on average (0.9%). A site alone was relaxed once from the clean stack's structure, with no search for lower forms. ", "notes": ["In HSE06 and r²SCAN the H that is given off ends bonded to Si118, and not as a free atom.", "In HSE06 and r²SCAN the program warned that an end may lie above its minimum, which would make the barrier from it too low.", "In HSE06 the path passes a well of at least 0.57 eV, so it is more than one step, and only one of its tops was climbed.", "In r²SCAN the path passes a well of at least 0.90 eV, so it is more than one step, and only one of its tops was climbed.", "In r²SCAN the path dips at least 0.82 eV under its start on that side of the top, so the barrier from that dip is higher.", "In HSE06, HISS, LC-ωPBE, r²SCAN, r²SCAN+rVV10 and RPBE the end has an electron in the stack's own bands, or on atoms further from the site. Its energy then may depend on this thin cell, so no barrier or reaction energy uses it."], "conventions": "The reaction energy is the end's less the start's. Each is this route's own local minimum, with the reactants or the products side by side, and their lowest form can lie well under it. Atoms keep their numbers in the clean stack, but for added ones and the site's own H, which follow those, and z runs across the layers. Each near atom is given in one periodic image, so a bond may cross the cell's edge. An IAO charge is an atom's charge in our DFT code's intrinsic atomic orbitals.", "bonds_in_HSE06": {"broken": ["H245–H246"], "formed": ["Si118–H246", "N173–H245"]}, "agreement_of_the_functionals": {"spread_of_the_barrier": "0.14 eV, or 14% of HSE06's barrier"}, "paths": {"HSE06": {"distance_along_it_angstrom": [0.0, 2.38, 3.22, 5.64, 7.92, 10.17, 12.51], "uncorrected_energy_eV": [0.0, 0.83, 0.25, 0.97, -0.57, -0.09, -0.88], "lengths_angstrom": {"Si118–H246": [2.94, 1.51, 1.84, 1.59, 1.47, 1.47, 1.47], "N173–H245": [3.12, 2.49, 2.79, 2.48, 3.09, 2.4, 1.02], "H245–H246": [0.75, 1.49, 0.78, 1.01, 3.59, 4.16, 2.77]}}, "r²SCAN": {"distance_along_it_angstrom": [0.0, 1.28, 3.8, 6.21, 9.14, 11.41, 13.8], "uncorrected_energy_eV": [0.0, 0.08, -0.82, 1.05, -0.58, 0.03, -0.79], "lengths_angstrom": {"Si118–H246": [2.94, 2.01, 1.48, 1.56, 1.47, 1.47, 1.47], "N173–H245": [3.1, 3.14, 2.64, 2.36, 3.13, 2.44, 1.02], "H245–H246": [0.75, 0.77, 2.41, 1.59, 3.52, 4.1, 2.77]}}}, "hydrogen's_vibrations_in_r²SCAN": {"moving_atoms_with_all_others_held": ["H245", "H246"], "harmonic_modes_per_cm": {"start": [160, 301, 413, 480, 599, 4180], "top": ["473i", 480, 536, 909, 1348, 1806], "end": [727, 775, 949, 1019, 2259, 3297]}, "zero_point_energy_to_add_eV": {"barrier": {"H": -0.065, "D": -0.046}, "reverse_barrier": {"H": -0.245, "D": -0.173}, "reaction_energy": {"H": 0.179, "D": 0.127}}}, "electrons_in_HSE06": {"gap of Si, eV": 1.13, "start": {"iao_charges": {"H245": -0.03, "H246": 0.02, "N173": -1.09}, "hirshfeld_spins": {"Si118": 0.46, "Si115": 0.11}, "localised orbitals over the valence edge of Si": [{"eV": 0.14, "spin": "up", "filling": 1.0, "largest_shares": {"Si118": 0.34, "Si115": 0.12, "H245": 0.08, "N138": 0.06}}]}, "top": {"iao_charges": {"H245": 0.05, "H246": -0.03, "N173": -1.11}, "hirshfeld_spins": {"Si118": 0.27, "H245": 0.17, "Si115": 0.09, "Si106": 0.08}, "localised orbitals over the valence edge of Si": [{"eV": 0.36, "spin": "up", "filling": 1.0, "largest_shares": {"H245": 0.19, "Si118": 0.15, "H246": 0.1, "Si106": 0.1}}]}, "end": {"iao_charges": {"H245": 0.32, "H246": -0.12, "N173": -0.9}, "hirshfeld_spins": {"Si116": 0.03, "Si111": 0.02, "Si93": 0.01, "Si101": 0.01}}}, "ends_in_HSE06": {"start": [{"atom": "H245", "bonds_angstrom": {"H246": 0.748}}, {"atom": "H246", "bonds_angstrom": {"H245": 0.748}}, {"atom": "N173", "bonds_angstrom": {"Si118": 1.719, "Si207": 1.744, "Si116": 1.759}, "bond_angles_degrees": [93.5, 111.1, 126.2]}], "end": [{"atom": "H245", "bonds_angstrom": {"N173": 1.02}}, {"atom": "H246", "bonds_angstrom": {"Si118": 1.469}}, {"atom": "N173", "bonds_angstrom": {"H245": 1.02, "Si118": 1.807, "Si207": 1.849, "Si116": 1.869}, "bond_angles_degrees": [91.5, 106.8, 108.5, 112.0, 113.8, 123.0]}]}, "near_atoms_in_HSE06_angstrom": {"start": {"H246": [0.5, 0.8, 2.18], "H245": [0.18, 0.69, 1.51], "Si118": [0.81, 0.9, -0.75], "N136": [-0.61, -2.26, 0.24], "N173": [-0.26, 2.18, -1.2], "H119": [1.16, -1.96, -1.57], "H178": [-1.2, -0.93, 2.45], "N137": [-2.52, -0.59, -1.14], "Si177": [-0.43, -2.05, 1.95], "N138": [2.21, 1.75, -0.11], "O231": [-2.5, 1.22, 1.02], "O224": [1.19, -1.82, 2.05], "Si210": [-3.31, 0.7, -0.33], "N131": [0.37, 3.46, 1.14], "Si207": [-0.5, 3.67, -0.33], "Si180": [2.01, 3.1, 0.96], "Si116": [0.32, 2.99, -2.65], "O227": [-3.49, 1.98, -1.35], "O230": [-0.89, 0.76, 4.15], "O221": [-2.01, 4.09, 0.15], "O223": [2.65, 2.88, 2.44], "N149": [1.68, 1.2, 4.23], "N156": [0.18, 4.53, -1.75], "Si107": [-1.42, 2.53, -4.11], "Si205": [0.36, 0.64, 5.12], "Si111": [-3.31, 2.92, -2.72], "Si201": [2.25, 2.77, 4.0]}, "top, those over 0.1 Å from the start": {"H246": [0.0, 0.0, 0.0], "H245": [-0.43, -0.25, -0.88], "Si118": [0.95, 0.96, -0.83], "H119": [1.18, -1.85, -1.44]}, "end, those over 0.1 Å from the start": {"H246": [0.19, 0.23, 0.52], "H245": [-1.16, 1.66, -1.43], "Si118": [0.86, 0.84, -0.64]}}, "other_routes_in_r²SCAN": ["Its top lies 0.70 eV over the given one's, and in it Si116–N173 also breaks."], "run_times": ["r²SCAN relaxation in our DFT code (244 atoms): 43 s on 16 vCPUs (AMD EPYC).", "r²SCAN single point with a search for lower states in our DFT code, 2 runs (243 to 244 atoms): 87 to 169 s each on 16 vCPUs (AMD EPYC).", "sketches of the reaction's routes from a model of springs: 5 s on 2 vCPUs (AMD EPYC).", "searches for saddles and their ends with a learned potential, and not DFT (245 atoms): 23 s on one shared H100.", "r²SCAN single point in our DFT code, 3 runs (245 atoms): 65 to 594 s each on 16 vCPUs (AMD EPYC, Intel Xeon).", "r²SCAN relaxation of a reaction's end in our DFT code, 9 runs (243 to 245 atoms): 137 to 1,055 s each on 16 vCPUs (AMD EPYC, Intel Xeon, Intel Xeon Platinum 8488C).", "search of the reaction's routes with the learned potential PET-MAD (245 atoms): 1,013 s on 16 vCPUs (AMD EPYC).", "r²SCAN elastic band in our DFT code, 3 runs (245 atoms): 3,875 to 13,117 s each on 16 vCPUs (AMD EPYC 9755, Intel Xeon).", "r²SCAN single point with a search for lower states in our DFT code, 3 runs (245 atoms): 12 to 16 s each on one H100.", "HSE06 relaxation in our DFT code (244 atoms): 251 s on 16 vCPUs (AMD EPYC).", "HSE06 single point with a search for lower states in our DFT code, 2 runs (243 to 244 atoms): 364 to 1,481 s each on 32 vCPUs (AMD EPYC, Intel Xeon).", "HSE06 relaxation of a reaction's end in our DFT code, 2 runs (245 atoms): 25 to 34 s each on one H100.", "HSE06 elastic band in our DFT code (245 atoms): 437 s on one H100.", "HSE06 single point with a search for lower states in our DFT code, 3 runs (245 atoms): 34 to 54 s each on one H100.", "HSE06 relaxation of a reaction's end in our DFT code (243 atoms): 2,192 s on 16 vCPUs (Intel Xeon).", "HISS single point with a search for lower states in our DFT code, 3 runs (245 atoms): 49 to 75 s each on one H100.", "HISS single point with a search for lower states in our DFT code, 2 runs (243 to 244 atoms): 365 to 1,719 s each on 32 vCPUs (AMD EPYC, AMD EPYC 9755).", "RPBE single point with a search for lower states in our DFT code, 4 runs (243 to 245 atoms): 11 to 14 s each on one H100.", "RPBE single point with a search for lower states in our DFT code (244 atoms): 56 s on 16 vCPUs (AMD EPYC).", "r²SCAN+rVV10 single point with a search for lower states in our DFT code, 4 runs (243 to 245 atoms): 12 to 17 s each on one H100.", "r²SCAN+rVV10 single point with a search for lower states in our DFT code (244 atoms): 101 s on 16 vCPUs (AMD EPYC).", "LC-ωPBE single point with a search for lower states in our DFT code, 4 runs (243 to 245 atoms): 70 to 119 s each on one H100.", "LC-ωPBE single point with a search for lower states in our DFT code (244 atoms): 57 s on one H200.", "r²SCAN displacements of hydrogen in our DFT code, 3 runs (245 atoms): 669 to 1,184 s each on 16 vCPUs (Intel Xeon, Intel Xeon 6975P-C)."]}